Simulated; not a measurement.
{"formula": "Eu2Ni4GeSi3", "space_group": "P4mm", "property": "electric field gradients and quadrupole couplings", "method": {"name": "r²SCAN", "program": "our DFT code", "known_error": "In our tests on 74 crystals, none a known magnet or with a U, 83 quadrupole couplings lay typically 10% from the measured ones, but small ones can be far off, and in four salts with nearly degenerate d orbitals Fe's Mössbauer splittings were mostly 1.6 to 3 times too large."}, "notes": ["The gradients are for atoms at rest. Vzz is the tensor's principal value of largest size. A coupling is the size of eQVzz/h, for the isotope's tabulated quadrupole moment Q (Stone, IAEA, INDC(NDS)-0833, 2021). A site's number counts its element's sites in the structure's order.", "Spin–orbit coupling is left out, which can move the gradients at and beside Eu. In our tests it moved some heavy elements' by next to nothing, and Bi's in Bi₂Se₃ by over half.", "We haven't compared a gradient at Eu with measurement, so the known error doesn't cover it.", "The gradients are those of the magnetic state, whose order, uneven filling of the orbitals or slight distortion can give a site a gradient or an asymmetry that the structure's symmetry forbids. Where it makes a site's atoms differ, the largest is given. An NQR line leaves out the hyperfine field of that order, which would split it.", "The remaining notes are on the crystal's structure and ground state.", "r²SCAN puts Eu's filled 4f levels too high, which narrows the gap of a compound of divalent Eu or closes it, and its volume can be 5% too small. It also binds trivalent Eu too weakly, by about 0.6 eV for each Eu atom beyond its usual error, in our test against measurement.", "r²SCAN can choose the wrong magnetic order in a metal."], "caution": "Some of these results are doubtful; see the notes after them.", "structure": {"cell": {"a": 4.025, "c": 9.793}, "sites": [["Eu", "1a", 0, 0, 0], ["Eu", "1b", 0.5, 0.5, 0.4967], ["Ni", "2c", 0.5, 0, 0.2471], ["Ni", "2c", 0.5, 0, 0.7548], ["Ge", "1a", 0, 0, 0.6282], ["Si", "1a", 0, 0, 0.3595], ["Si", "1b", 0.5, 0.5, 0.1315], ["Si", "1b", 0.5, 0.5, 0.8689]], "relaxed_in": "r²SCAN", "starting_structure": "a guess, made by putting other elements into another crystal's structure, and relaxing or resizing it with learned potentials"}, "values": {"sites": {"Eu1": {"Vzz_1e21_V_per_m2": -2.93, "asymmetry": 0.1, "Vzz_axis": "along c", "isotope": "151Eu", "quadrupole_coupling_size_MHz": 64.1, "highest_NQR_line_MHz": 19.2}, "Eu2": {"Vzz_1e21_V_per_m2": -2.51, "asymmetry": 0.03, "Vzz_axis": "along c", "isotope": "151Eu", "quadrupole_coupling_size_MHz": 54.7, "highest_NQR_line_MHz": 16.4}, "Ni1": {"Vzz_1e21_V_per_m2": -0.47, "asymmetry": 0.42, "isotope": "61Ni", "quadrupole_coupling_size_MHz": 1.84, "highest_NQR_line_MHz": 0.948}, "Ni2": {"Vzz_1e21_V_per_m2": -0.35, "asymmetry": 0.2, "isotope": "61Ni", "quadrupole_coupling_size_MHz": 1.39, "highest_NQR_line_MHz": 0.7}, "Ge": {"Vzz_1e21_V_per_m2": 7.57, "asymmetry": 0.01, "isotope": "73Ge", "quadrupole_coupling_size_MHz": 35.9, "highest_NQR_line_MHz": 5.98}, "Si1": {"Vzz_1e21_V_per_m2": 3.67, "asymmetry": 0.0}, "Si2": {"Vzz_1e21_V_per_m2": 2.86, "asymmetry": 0.0}, "Si3": {"Vzz_1e21_V_per_m2": 3.02, "asymmetry": 0.01}}}, "ground_state": {"method": "r²SCAN", "program": "our DFT code", "energy_above_hull_meV_per_atom": 16, "magnetic_order": "antiferromagnetic"}, "notes_on_the_results": {"notes": ["The gradient at Ni1 and Ni2 is less sure than the known error says. In our repeats of gradients over 0.3 × 10²¹ V/m² that passed our other checks, our DFT code's and VASP's sizes differed by over a quarter at 17 of 48 sites of Ni and 12 of 44 of Ir, against 4% of all others.", "At Ni1, Ni2, Ge, Si1, Si2 and Si3, a coarser mesh of k-points may change the gradient by up to a quarter, or by 0.04 × 10²¹ V/m² where it is small."]}, "run_times": {"this_property": ["Our DFT code, r²SCAN single point with electric field gradients, 2 runs (20 atoms, spin-polarised): 5.9 min (280 k-points) and 8.7 min (630 k-points) on 16 vCPUs (Intel Xeon)."]}}